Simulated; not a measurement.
{"formula": "CuAl", "space_group": "P-6m2", "property": "optical response and colour of a metal", "method": {"name": "r²SCAN", "program": "dft", "known_error": "In our tests on 21 metals, its reflectance near 633 nm missed the measured one by 4 percentage points in the median, but by 19 to 28 in copper, TiN and AuAl₂, and in an earlier test by 38 in VN."}, "notes": ["The spectrum is that of independent particles, without local fields or spin–orbit coupling. The free electrons' damping isn't calculated, but taken as 0.1 eV. The transitions between bands are smeared by 0.1 eV, and their lifetimes, which would smooth peaks and dips, are left out.", "A reflectance is a flat surface's at normal incidence, and the colour is that of its mirror reflection in daylight. They and ε are means over polarisations. The film is free-standing and has that mean ε, and the sunlight is AM1.5G. The sphere is far smaller than the wavelength, and a value for a range is a mean over photon energy.", "r²SCAN puts the filled d bands of Cu too high, so any transitions from them begin too low, in a true metal by some tenths of an eV.", "The lowest plasmon is taken as the first energy at which ε₁ rises through zero with an ε₂ under 2, or under 5 if that zero is sharp. The strongest peak of energy loss can lie far higher. Over 8 eV ε₁ often grazes zero, so the plasmon can be many eV wide, and another zero could have counted. Its energy hasn't been tested against measurement."], "caution": "The crystal's structure or ground state is in some doubt; see the notes after the results.", "values": {"unscreened_plasma_energy_of_free_electrons_eV": 6.16, "least_unscreened_plasma_energy_over_polarisations_eV": 6.1, "polarisation_of_plasmon_and_onset": "none, as they are those of the mean ε", "lowest_plasmon_eV": 15.91, "interband_onset_eV": null, "reflectance_percent": {"450 nm": 71, "550 nm": 68, "633 nm": 68, "650 nm": 68}, "permittivity_at_633_nm": {"ε1": -10, "ε2": 36}, "interband_ε2": {"0.5 eV": 12, "0.75 eV": 35, "1 eV": 55, "1.25 eV": 52, "1.5 eV": 44, "2 eV": 35, "3 eV": 16, "5 eV": 7.9}, "plasmonic_quality_−ε1/ε2_at_633_nm": 0.29, "colour_CIELAB": {"L*": 86, "a*": 0, "b*": -1, "C*": 2}, "sunlight_absorbed_by_an_opaque_piece_percent": 30, "daylight_through_a_10_nm_film_percent": 12, "width_of_hyperbolic_range_eV": 0.0, "absorption_of_a_small_sphere_in_water_um2_per_um3": {"400 to 700 nm": 8.8, "700 to 1350 nm": 2.9}, "mean_interband_ε2_from_800_to_2500_nm": 42}, "structure": {"cell": {"a": 2.754, "c": 4.041}, "sites": [["Cu", "1a", 0, 0, 0], ["Al", "1d", "1/3", "2/3", 0.5]], "relaxed_in": "r²SCAN", "starting_structure": "a calculated one from the Alexandria database"}, "ground_state": {"method": "r²SCAN", "program": "dft", "energy_above_hull_meV_per_atom": 101, "magnetic_order": "none"}, "notes_on_the_results": {"notes": ["The free electrons' plasma energy is 6.16 eV (6.1 across c and 6.3 along c). The mean ε₁ first rises through zero at 0.78 eV, but with an ε₂ of 46 that is too damped to count as a plasmon. The lowest zero that is sharp, or has little loss, is the plasmon at 15.91 eV.", "Up to 8 eV, the mean ε₂ of the transitions between bands has a local peak of 58 at 1.1 eV. It is already over 1 at 0.3 eV, the lowest energy that is looked at, so no onset is given. A clear window, in which it stays under 1 just above the plasmon, is looked for only where the plasmon lies under 5 eV.", "At 633 nm, depending on the polarisation, it reflects 71% across c and 64% along c, a contrast of 6 points by the unrounded values.", "The absorption of a small sphere of it in water has no strong, clear peak between 0.5 and 5 eV, but rises to 62 μm² per μm³ by 5 eV. The sphere's plasmon needs ε₁ near −3.5 and a small ε₂.", "From 1.07 eV to 1.95 eV, ε₁ is negative for one polarisation and positive for another, and that is the widest of several such stretches. But to count as hyperbolic it has to be larger in size than ε₂ in both, and no such range is 0.05 eV wide. Within that stretch it comes nearest at 1.28 eV, where ε is −14 + 59i across c and 9.6 + 41i along c.", "The remaining notes are on the crystal's structure and ground state.", "The crystal lies 101 meV per atom above another structure of this formula, a measured one (COD 9017528) in space group C2/m."]}, "run_times": {"this_property": ["r²SCAN single point with independent-particle optics (2 atoms, 2,816 k-points, 22 bands, k·p interpolation between the k-points): 16 s on 4 vCPUs (AMD EPYC)."]}}